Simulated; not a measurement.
{"formula": "Lu3Cu4Ge4", "space_group": "Immm", "property": "orbital make-up of the electronic states", "method": {"name": "r²SCAN, with Löwdin's projections of the states", "program": "our DFT code", "known_error": "In our tests on 61 crystals, our DFT code and VASP agreed within 0.05 eV on a centre and 1 point on a share nine times in ten, but another choice of orbitals often changes a share by 10 to 60% of itself, and typically moves a centre by 0.1 eV, or by 0.3 for an early metal's d and 0.7 for a metal's p."}, "notes": ["Our DFT code projects the states on free atoms' orbitals, made orthogonal by Löwdin's method, and our own script averages over energy, so counts and shares are approximate.", "A shell's centre is the mean energy of the middle 80% of its filled states, over all its element's atoms, and its marks are the means around their 10% and 90% points. Its count includes its share of the bonds, so a formally empty shell has one too.", "Energies are from the Fermi level, and states are counted down to −12 eV, or −17 for Lu 5d, Ge 4s and Ge 4p. A shell may have gaps between its marks, so its centre is a mean and needn't be a level. Weight in a distant band can pull a mark far out, and the centre too.", "Densities of states are of both spins, and are converged to about 5%, except beside narrow peaks and in dips. Those at the Fermi level are averaged over about 0.1 eV, so beside a steep edge they take in its tail.", "The rest of the states lies in shells that aren't named, such as most elements' outer s, or in no orbital, as between the atoms. Most metals' empty p shells aren't projected on, so their neighbours' counts and shares take in part of that weight.", "The d shell of Lu is wide enough to take in part of the neighbours' states, so its weight in the filled states and at the Fermi level can be too high.", "r²SCAN puts Lu's filled 4f levels too high, so their centre is too shallow.", "These states are calculated without spin–orbit coupling, which would split Lu 4f."], "values": {"filled_shells": {"Lu 5d": {"electrons_per_atom": 2.3, "centre_eV": -3.14, "lower_mark_eV": -8.8, "upper_mark_eV": -0.6}, "Lu 4f": {"electrons_per_atom": 14.0, "centre_eV": -5.02, "lower_mark_eV": -5.1, "upper_mark_eV": -4.9}, "Cu 3d": {"electrons_per_atom": 9.7, "centre_eV": -3.51, "lower_mark_eV": -4.5, "upper_mark_eV": -2.3}, "Ge 4s": {"electrons_per_atom": 1.3, "centre_eV": -9.24, "lower_mark_eV": -10.9, "upper_mark_eV": -4.3}, "Ge 4p": {"electrons_per_atom": 3.3, "centre_eV": -3.26, "lower_mark_eV": -6.1, "upper_mark_eV": -0.9}}, "states_at_the_fermi_level_per_eV_per_atom": 0.18, "mean_states_per_eV_per_atom_in_ranges_from_the_fermi_level": {"−1.5 to 0 eV": 0.43, "−0.3 to 0 eV": 0.24, "0 to 0.3 eV": 0.16, "0 to 1.5 eV": 0.22}, "shares_at_the_fermi_level_percent": {"Lu 5d": 45, "Ge 4p": 30, "Cu 3d": 15, "Ge 4s": 2, "the rest": 7}, "states_at_the_fermi_level_per_eV_per_atom_of_its_element": {"Lu 5d": 0.31, "Lu 4f": 0.001, "Cu 3d": 0.078, "Ge 4s": 0.012, "Ge 4p": 0.15}}, "structure": {"cell": {"a": 4.101, "b": 6.564, "c": 13.609}, "sites": [["Lu", "2a", 0, 0, 0], ["Lu", "4j", 0.5, 0, 0.371], ["Cu", "8l", 0, 0.3089, 0.3295], ["Ge", "4h", 0, 0.193, 0.5], ["Ge", "4i", 0, 0, 0.2168]], "relaxed_in": "r²SCAN", "starting_structure": "a calculated one from the Materials Project"}, "ground_state": {"method": "r²SCAN", "program": "our DFT code", "energy_above_hull_meV_per_atom": 0, "magnetic_order": "none"}, "notes_on_the_results": {"notes": ["Within 1.5 eV of the Fermi level the density of states, per eV and atom and averaged over about 0.1 eV, is highest (0.71) at −1.40 eV. Within 1.5 eV of the Fermi level it is lowest (0.16) at +0.20 eV."]}, "run_times": {"this_property": ["Our DFT code, r²SCAN single point with density of states (11 atoms, 9×9×9 k-mesh, 17×17×17 k-mesh for the density of states): 90 s on 16 vCPUs (AMD EPYC)."]}}